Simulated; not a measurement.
{"formula": "La3Ag4In7", "space_group": "C2/m", "property": "orbital make-up of the electronic states", "method": {"name": "r²SCAN, with Löwdin's projections of the states", "program": "our DFT code", "known_error": "In our tests on 61 crystals, our DFT code and VASP agreed within 0.05 eV on a centre and 1 point on a share nine times in ten, but another choice of orbitals often changes a share by 10 to 60% of itself, and typically moves a centre by 0.1 eV, or by 0.3 for an early metal's d and 0.7 for a metal's p."}, "notes": ["Our DFT code projects the states on free atoms' orbitals, made orthogonal by Löwdin's method, and our own script averages over energy, so counts and shares are approximate.", "A shell's centre is the mean energy of the middle 80% of its filled states, over all its element's atoms, and its marks are the means around their 10% and 90% points. Its count includes its share of the bonds, so a formally empty shell has one too.", "Energies are from the Fermi level, and states are counted down to −12 eV, or −17 for La 5d, In 5s and In 5p. A shell may have gaps between its marks, so its centre is a mean and needn't be a level. Weight in a distant band can pull a mark far out, and the centre too.", "Densities of states are of both spins, and are converged to about 5%, except beside narrow peaks and in dips. Those at the Fermi level are averaged over about 0.1 eV, so beside a steep edge they take in its tail.", "The rest of the states lies in shells that aren't named, such as most elements' outer s, or in no orbital, as between the atoms. Most metals' empty p shells aren't projected on, so their neighbours' counts and shares take in part of that weight.", "The d shell of La is wide enough to take in part of the neighbours' states, so its weight in the filled states and at the Fermi level can be too high.", "The f shell of La is empty in the free atom, so its count is mixed in from other states, and its weight in the filled states and at the Fermi level depends much on the projection.", "These states are calculated without spin–orbit coupling, which would split In 5p."], "structure": {"cell": {"a": 17.468, "b": 4.688, "c": 10.565, "beta": 126.81}, "sites": [["La", "2a", 0, 0, 0], ["La", "4i", 0.3115, 0, 0.3083], ["Ag", "4i", 0.1355, 0, 0.8588], ["Ag", "4i", 0.3439, 0, 0.7194], ["In", "2c", 0, 0, 0.5], ["In", "4i", 0.1551, 0, 0.4257], ["In", "4i", 0.3302, 0, 0.9645], ["In", "4i", 0.4996, 0, 0.7111]], "relaxed_in": "r²SCAN", "starting_structure": "a calculated one from the Alexandria database"}, "values": {"filled_shells": {"La 5d": {"electrons_per_atom": 2.2, "centre_eV": -1.98, "lower_mark_eV": -6.0, "upper_mark_eV": -0.2}, "La 4f": {"electrons_per_atom": 0.1, "centre_eV": -1.41, "lower_mark_eV": -4.8, "upper_mark_eV": -0.2}, "Ag 4d": {"electrons_per_atom": 9.7, "centre_eV": -5.17, "lower_mark_eV": -5.8, "upper_mark_eV": -4.4}, "In 5s": {"electrons_per_atom": 1.2, "centre_eV": -5.6, "lower_mark_eV": -8.0, "upper_mark_eV": -1.9}, "In 5p": {"electrons_per_atom": 2.2, "centre_eV": -2.51, "lower_mark_eV": -6.3, "upper_mark_eV": -0.4}}, "states_at_the_fermi_level_per_eV_per_atom": 0.44, "mean_states_per_eV_per_atom_in_ranges_from_the_fermi_level": {"−1.5 to 0 eV": 0.56, "−0.3 to 0 eV": 0.52, "0 to 0.3 eV": 0.44, "0 to 1.5 eV": 0.48}, "shares_at_the_fermi_level_percent": {"In 5p": 40, "La 5d": 40, "In 5s": 5, "La 4f": 4, "Ag 4d": 4, "the rest": 7}, "states_at_the_fermi_level_per_eV_per_atom_of_its_element": {"La 5d": 0.82, "La 4f": 0.084, "Ag 4d": 0.06, "In 5s": 0.045, "In 5p": 0.35}}, "ground_state": {"method": "r²SCAN", "program": "our DFT code", "energy_above_hull_meV_per_atom": 0, "magnetic_order": "none"}, "notes_on_the_results": {"notes": ["Within 1.5 eV of the Fermi level the density of states, per eV and atom and averaged over about 0.1 eV, is highest (1.59) at the upper end of that range. Within 1.5 eV of the Fermi level it is lowest (0.42) at +1.05 eV."]}, "run_times": {"this_property": ["Our DFT code, r²SCAN single point with density of states (14 atoms, 8×8×8 k-mesh, 15×15×15 k-mesh for the density of states): 3.7 min on 16 vCPUs (AMD EPYC)."]}}